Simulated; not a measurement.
{"formula": "Y2Pt3Si2", "space_group": "Pbam", "property": "relaxed structure and formation energy", "method": {"name": "r²SCAN", "program": "our DFT code", "known_error": "On alloys and other crystals with few anions or none in our tests, it missed measured formation enthalpies by 0.05 eV per atom and volumes by 1.5% on average. Its competing phases and elements may have used any of our builds. Put on one zero, their energies agreed within 0.13 meV per atom in nine of ten, but about one magnetic run in fifty ended in another state."}, "notes": ["A learned potential took the relaxation's first steps, and DFT finished it. No distortion of lower symmetry was looked for, except any that an order of spins or orbitals brings, so the crystal may be unstable against one.", "The values with spin–orbit coupling rest on a further run, with no atom moved. All the others leave it out. In our tests on six compounds, our DFT code and VASP differed by 0.01 eV per atom on average in the coupling's effect on the formation energy.", "The hull is built from a list of measured and predicted phases of these elements, in the same method. Most of those were relaxed by a learned potential and then loosely by DFT, which in a few left the potential's cell as it was.", "In our tests the cohesive energies of 22 transition metals missed by 0.4 eV per atom on average, and a compound carries its elements' errors in proportion.", "The states at the Fermi level are averaged over about 0.1 eV.", "A label such as Pt1 counts that element's sites, in the structure's order.", "The formation energy is relative to hcp Y (ferromagnetic in r²SCAN, unlike the real metal; the moments lower that metal by about 40 meV per Y atom), fcc Pt and diamond Si.", "Our list of phases has no other structure of this formula, so none was compared."], "structure": {"cell": {"a": 6.682, "b": 8.872, "c": 4.173}, "sites": [["Y", "4g", 0.1121, 0.3298, 0], ["Pt", "2a", 0, 0, 0], ["Pt", "4h", 0.1976, 0.5918, 0.5], ["Si", "4h", 0.0732, 0.8585, 0.5]], "relaxed_in": "r²SCAN", "before_relaxation": {"source": "a guess, made by putting other elements into another crystal's structure, and relaxing or resizing it with learned potentials", "space_group": "Pbam", "cell": {"a": 6.634, "b": 8.89, "c": 4.197}, "sites": [["Y", "4g", 0.1095, 0.3295, 0], ["Pt", "2a", 0, 0, 0], ["Pt", "4h", 0.1966, 0.5916, 0.5], ["Si", "4h", 0.0739, 0.8598, 0.5]]}}, "values": {"formation_energy_eV_per_atom": -1.297, "energy_above_hull_meV_per_atom": 0, "cohesive_energy_eV_per_atom": 6.24, "band_gap_eV": 0.0, "states_at_fermi_level_per_eV_per_atom": 0.23, "unenhanced_sommerfeld_coefficient_mJ_per_K2_per_mol_of_atoms": 0.54, "density_g_per_cm3": 11.0, "volume_Å3_per_atom": 17.67, "magnetic_order": "none", "formation_energy_with_spin_orbit_eV_per_atom": -1.278, "band_gap_with_spin_orbit_eV": 0.0, "states_at_fermi_level_with_spin_orbit_per_eV_per_atom": 0.23, "dimensions_of_bonding": 3, "is_polar": false, "nearest_neighbours_Å": {"Pt–Si": 2.48, "Y–Si": 2.95}, "neighbours": {"Y": "4 Si (2 at 2.95 and 2 at 2.97 Å), 8 Pt at 3.00 to 3.23 Å and 3 Y (1 at 3.37 and 2 at 3.63 Å)", "Pt1": "4 Si at 2.48 Å, 4 Y (2 at 3.00 and 2 at 3.02 Å) and 4 Pt at 3.02 Å", "Pt2": "3 Si (1 at 2.51, 1 at 2.55 and 1 at 2.58 Å), 3 Pt (2 at 3.02 and 1 at 3.10 Å) and 6 Y (2 at 3.02, 2 at 3.18 and 2 at 3.23 Å)", "Si": "5 Pt at 2.48 to 2.58 Å, 1 Si at 2.70 Å and 4 Y (2 at 2.95 and 2 at 2.97 Å)"}, "lowest_mixture_of_other_formulas": [{"formula": "YPt2Si", "space_group": "Pnma", "share_of_atoms": 0.571, "formation_energy_eV_per_atom": -1.244, "structure_is_from": "the Materials Project"}, {"formula": "YPtSi", "space_group": "Pmmn", "share_of_atoms": 0.429, "formation_energy_eV_per_atom": -1.292, "structure_is_by_analogy": true}], "energy_above_that_mixture_meV_per_atom": -32}, "notes_on_the_results": {"notes": ["The relaxed crystal is itself among the listed phases, one built by analogy with a form of Sc₂Pt₃Si₂.", "No lower state came from starting with parallel spins.", "Its electrons could fill whole bands, but these overlap the next by at least 1.02 eV."]}, "run_times": {"relaxation_and_ground_state": ["The learned potential PET-MAD, first guess at the structure, which DFT may not use (14 atoms): 9 s on 4 vCPUs (AMD EPYC).", "Our DFT code, r²SCAN single point, 2 runs (14 atoms): 10 s (140 k-points, light settings) and 23 s (40 k-points, spin-polarised) on 4 vCPUs (AMD EPYC).", "Our DFT code, r²SCAN single point, 3 runs (14 atoms): from 8 s to 11 s (both of those: 140 k-points, spin-polarised, light settings) on 16 vCPUs, summing to 28 s.", "Our DFT code, r²SCAN relaxation (14 atoms, 144 k-points, 6 steps): 11 s on 16 vCPUs (AMD EPYC).", "Our DFT code, r²SCAN single point with band energies (14 atoms, 200 k-points, bands at 186 k-points): 14 s on 16 vCPUs (AMD EPYC).", "Our DFT code, r²SCAN single point with density of states (14 atoms, 108 k-points, 864-point k-mesh for the density of states): 11 s on 16 vCPUs (AMD EPYC).", "Our DFT code, r²SCAN+SOC single point with density of states (14 atoms, 108 k-points, 864-point k-mesh for the density of states): 36 s on 16 vCPUs (AMD EPYC).", "Together these used 29 vCPU-minutes."]}}